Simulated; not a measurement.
{"formula": "SnS2", "space_group": "P-3m1", "property": "point defect", "of": {"defect": "interstitial S"}, "method": {"name": "HSE06 supercell at one k-point, with the atoms relaxed from where r²SCAN+rVV10 left them after a search in PBEsol, and corrected for its size, with r²SCAN+rVV10's changes of energy in a larger supercell of 108 atoms", "program": "VASP 6.6.1, with our DFT code for the band gap and the permittivities, and pydefect 0.10.1 for the correction", "known_error": "This sort of defect wasn't checked systematically, but donors' levels deeper than 0.1 eV were 0.3 eV from measured ones on average, and anion vacancies' 0.5 eV; those tests had no larger supercell and no relaxation in the hybrid."}, "notes": ["Charges from +4 to −2 were calculated, in a supercell of 54 atoms whose images lie 11.0 Å apart. There, at one mean-value k-point, away from Γ, VASP relaxed 28 defect structures with PBEsol, and then, with r²SCAN+rVV10, the best at each charge that the defect held. A relaxation stops, often at its first step in the second functional, once it is predicted to gain under 4 meV more in the first or 8 meV in the second, and that gain is counted. One that runs out of steps may have up to 50 meV left. The size correction (after Kumagai and Oba) uses a static permittivity of 5.6 to 17.0 by axis.", "The remaining notes are on the crystal's structure and ground state.", "The gap in r²SCAN+rVV10 is typically 20 to 30% too narrow, by our tests."], "caution": "Some of these results are doubtful; see the notes after them.", "values": {"host_band_gap_eV": 2.4, "stable_charges": [4, 2, 0], "further_charges_may_be_stable": true, "transition_levels": [{"charges": "+4/+2", "above_valence_band_eV": 0.41, "below_conduction_band_eV": 1.99}, {"charges": "+2/0", "above_valence_band_eV": 0.99, "below_conduction_band_eV": 1.41}]}, "structure": {"cell": {"a": 3.661, "c": 5.965}, "sites": [["Sn", "1a", 0, 0, 0], ["S", "2d", "1/3", "2/3", 0.2455]], "relaxed_in": "r²SCAN+rVV10", "starting_structure": "a calculated one from the Materials Project"}, "ground_state": {"method": "r²SCAN+rVV10", "program": "our DFT code", "energy_above_hull_meV_per_atom": 0, "magnetic_order": "none"}, "notes_on_the_results": {"notes": ["VASP then relaxed the perfect cell and six of the defect's structures in HSE06, on the same lattice but without dispersion forces. The perfect cell's atoms moved by up to 0.02 Å, which gained 0.11 eV, and the defect's structures were given the same moves beforehand. The valence-band top is the perfect cell's highest level, moved by r²SCAN's step from its k-point to the true top. The gap of 2.40 eV is HSE06's by our DFT code on r²SCAN's structure, plus the 0.08 eV by which relaxing widened it at the cell's k-point. These values leave out spin–orbit coupling, which hardly changes the ground state's gap.", "With r²SCAN+rVV10, VASP also relaxed the states that are stable or nearly so in a larger supercell, of 108 atoms whose images lie 14.0 Å apart, and corrected them likewise. That changed their energies by +1.30 eV at +4, +0.80 eV at +3, +0.44 eV at +2, +0.03 eV at +1 and +0.08 eV at 0. HSE06 wasn't run in that cell, and its energies at those charges are given the same changes. A still larger cell might move a level by up to as much again, either way.", "As the Fermi level rises through the gap, the defect's charge goes from +4 to +2, then 0. (+4/+2) lies 0.41 eV above the valence-band top and 1.99 eV below the conduction-band bottom. It takes more than one electron at once, but there the charge +3 lies 0.09 eV higher, so near that a negative U isn't shown. (+2/0) lies 0.99 eV above the valence-band top and 1.41 eV below the conduction-band bottom. It takes more than one electron at once (negative U), and there the charge +1 lies 0.13 eV higher. No negative state was found to be stable in the gap (though the crossing (0/−2) lies only 0.50 eV inside the conduction band).", "Counting from the valence-band top, the study from r²SCAN+rVV10's energies, in HSE06's gap of 2.32 eV on r²SCAN's structure, has (+4/+3) at 0.32 eV; (+3/+2) at 0.46 eV; (+2/+1) at 0.93 eV; (+1/0) at 0.95 eV.", "At a charge of 0, it has 1 S at 1.99 Å and 1 Sn at 2.42 Å. At a charge of +2, it has 2 S at 2.00 to 2.05 Å. At a charge of +4, it has 3 S at 2.01 to 2.09 Å.", "The defect's own relaxation in HSE06 gained 0.08 eV at +4, 0.05 eV at +3, 0.03 eV at +2, 0.01 eV at +1, 0.01 eV at 0 and 0.06 eV at −2.", "The following capture's numbers are only for information, and aren't settled, since one of its two states isn't counted as stable. At a charge of +2 the defect can capture an electron from the conduction-band bottom, which frees 1.28 eV. The atoms then move, by 10.9 amu^½ Å in mass-weighted distance, and give 0.90 eV to phonons, so the emission peaks at 0.39 eV. By the forces that set off that motion, the phonons' mean energy is 10 meV, and so the Huang–Rhys factor is 93. That makes the band 0.22 eV wide at half its height in the cold, and 0.51 eV at 300 K. The two states' parabolas cross 0.04 eV up, which is the classical barrier to capture without light. Any error in HSE06's gap passes into these energies. This capture is at the level (+2/+1), 1.12 eV above the valence-band top and 1.28 eV below the conduction-band bottom. That isn't among the levels above, since the state at a charge of +1 misses being stable by 0.13 eV where it comes nearest. In that state, with one unpaired electron and 47% of the atoms' spin on one S, it has 1 S at 1.94 Å.", "Each charge's spin was chosen in PBEsol, at a k-point that splits degenerate levels, so a higher one may be the true one. At a charge of +4 the larger supercell changed the energy by far more than is usual, so the two cells may have relaxed to different structures, and the energies and levels there are less sure. Only the nearest neighbours are listed, so longer bonds may be left out."]}, "run_times": {"this_property": ["Our DFT code, r²SCAN single point, 2 runs (3 atoms): 4 s (196 k-points) and 5 s (700 k-points) on 4 vCPUs (AMD EPYC).", "Our DFT code, r²SCAN single point with band energies, 4 runs (3 atoms): from 3 s (196 k-points, bands at 32 k-points) to 4 s (288 k-points, bands at 4 k-points) on 4 vCPUs (AMD EPYC), summing to 15 s.", "Our DFT code, HSE06 single point with band energies (3 atoms, 196 k-points, bands at 6 k-points): 25 s on 16 vCPUs (AMD EPYC).", "Our DFT code, r²SCAN DFPT Γ-point phonons, permittivity and Born charges with their ground state (3 atoms, 243 k-points, 243-point k-mesh for the density and further k-points of its own for the field's response): 14 s on 4 vCPUs (AMD EPYC).", "pydefect, finite-size charge corrections, 38 runs: 2 to 3 s each on 4 vCPUs, summing to 86 s.", "Its runs, timed or not, include those on the perfect crystal, and the semilocal search for the defect's structures."]}}